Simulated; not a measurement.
{"formula": "BeSiAs2", "space_group": "I-42d", "property": "point defect", "of": {"defect": "interstitial Si"}, "method": {"name": "r²SCAN supercell at one k-point, searched from several starting structures in PBEsol, corrected for its size, and set against HSE06's band edges", "program": "VASP 6.6.1, with our DFT code for the band edges and the permittivity, and pydefect 0.10.1 for the correction", "known_error": "This sort of defect wasn't checked systematically, but donors' levels deeper than 0.1 eV were 0.4 eV from measured ones on average, and anion vacancies' 0.6 eV; formation energies were 0.5 eV off for Schottky and Frenkel pairs, nearly all in halides, and a like calculation of neutral oxygen vacancies was 0.8 eV off."}, "notes": ["Charges from +4 to −2 were calculated, in a supercell of 48 atoms whose images lie 10.0 Å apart. There, at one mean-value k-point, away from Γ, VASP relaxed 27 defect structures with PBEsol, and then, with r²SCAN, the best at each charge that the defect held. A relaxation stops, often at its first step in the second functional, once it is predicted to gain under 4 meV more in the first or 8 meV in the second, and that gain is counted. One that runs out of steps may have up to 50 meV left. The size correction (after Kumagai and Oba) uses a static permittivity of 10.5 to 10.8 by axis.", "Each charge's spin was chosen in PBEsol, at a k-point that splits degenerate levels, so a higher one may be the true one. Only its likeliest places were calculated, so a lower one may have been missed. Only the nearest neighbours are listed, so longer bonds may be left out.", "The remaining notes are on the crystal's structure and ground state.", "The gap in r²SCAN is typically 20 to 30% too narrow, by our tests."], "caution": "Some of these results are doubtful; see the notes after them.", "values": {"host_band_gap_eV": 1.66, "stable_charges": [2, 0, -1], "transition_levels": [{"charges": "+2/0", "above_valence_band_eV": 0.84, "below_conduction_band_eV": 0.82}, {"charges": "0/-1", "above_valence_band_eV": 1.52, "below_conduction_band_eV": 0.13}], "formation_energy_with_fermi_level_at_valence_band_top_eV": {"+2": 2.94, "+1": 3.9, "0": 4.62, "-1": 6.14, "-2": 7.91}, "formation_energy_with_fermi_level_in_mid_gap_eV": 4.6, "growth_for_these_energies": {"favours_the_defect": "most", "chemical_potentials_from_elements_at_0_K_eV": {"Si": 0.0}, "in_equilibrium_with": ["elemental Si"]}, "opposite_growth": {"chemical_potentials_from_elements_at_0_K_eV": {"Si": -0.47}, "in_equilibrium_with": ["solid BeAs₂ (structure by analogy)"], "adds_to_formation_energy_eV": 0.47}, "unpaired_electrons": {"+2": 0, "0": 0, "-1": 1}, "capture_of_a_carrier": {"charge_before": 1, "captures": "electron", "zero_phonon_line_eV": 0.93, "relaxation_energy_eV": 0.72, "mean_phonon_energy_meV": null, "huang_rhys_factor": null, "classical_barrier_to_nonradiative_capture_eV": null, "emission_peak_if_radiative_eV": null, "emission_width_at_300_K_eV": null}}, "structure": {"cell": {"a": 5.334, "c": 10.646}, "sites": [["Be", "4a", 0, 0, 0], ["Si", "4b", 0, 0, 0.5], ["As", "8d", 0.2331, 0.25, 0.125]], "relaxed_in": "r²SCAN", "starting_structure": "a calculated one from the Materials Project"}, "ground_state": {"method": "r²SCAN", "program": "our DFT code", "energy_above_hull_meV_per_atom": 0, "magnetic_order": "none"}, "notes_on_the_results": {"notes": ["Aligned by the mean electrostatic potential, HSE06's valence-band top lies 0.24 eV below r²SCAN's, and its conduction-band bottom 0.10 eV above r²SCAN's, whose gap is 1.32 eV with the supercell's settings. Unless it is said below, a deep level stays put while those edges move, so its depth changes by that edge's shift.", "The level (+2/0) takes more than one electron at once (negative U), and there the charge +1 lies 0.12 eV higher.", "At a charge of +2, it has 2 Be at 2.30 Å, 5 As at 2.46 to 2.76 Å and 2 Si at 2.54 Å. At a charge of 0, it has 2 Si at 2.22 to 2.67 Å, 1 As at 2.33 Å and 2 Be at 2.45 to 2.70 Å, and one Si atom has moved 0.7 Å away from it. At a charge of −1, with one unpaired electron and 38% of the atoms' spin on one Si, it has 2 Si at 2.22 to 2.57 Å, 1 As at 2.31 Å and 2 Be at 2.40 to 2.67 Å.", "At a charge of −2 it or the atoms near it can rearrange, but the best such structure that was found misses being stable by 0.11 eV where it comes nearest: it has 1 Be at 2.11 Å, 2 Si at 2.29 Å and 1 As at 2.31 Å, and one As atom has moved 1.4 Å away from it.", "At a charge of +1 the defect can capture an electron from the conduction-band bottom, which frees 0.93 eV. The atoms then rearrange, by 30.6 amu^½ Å in mass-weighted distance, and give 0.72 eV to phonons, so the emission peaks at 0.22 eV. An atom moves by 1.5 Å or more, so that distance is too long if a like site lies nearer. By the forces that set off that motion, the phonons' mean energy is 15 meV, and so the Huang–Rhys factor is 49. That makes the band 0.24 eV wide at half its height in the cold, and 0.46 eV at 300 K. The two states' parabolas cross 0.02 eV up, which is the classical barrier to capture without light. Any error in HSE06's gap passes into these energies. This capture is at the level (+1/0), 0.72 eV above the valence-band top and 0.93 eV below the conduction-band bottom. That isn't among the levels above, since the state at a charge of +1 misses being stable by 0.12 eV where it comes nearest. In that state, with one unpaired electron and 37% of the atoms' spin on one Si and one As, it has 2 Be at 2.25 to 2.33 Å, 2 Si at 2.47 to 2.50 Å and 5 As at 2.55 to 2.75 Å. One pair of parabolas doesn't describe so long a move, so the phonons' energy, the Huang–Rhys factor and the barrier can't be trusted. By these energies so much of what the capture frees goes to phonons that it would hardly give light, so its peak and width are only for information. In our tests in GaN, this method's emission peaks were 0.15 to 0.9 eV too low.", "With the Fermi level at the valence-band top, the formation energy is 5.53 eV at a charge of +4 and 4.57 eV at +3. By these runs those charges are never stable, and in a larger cell the defect may not keep them."]}, "run_times": {"this_property": ["Our DFT code, r²SCAN single point (8 atoms, 75 k-points): 7 s on 4 vCPUs (AMD EPYC).", "Our DFT code, HSE06 single point with band energies (8 atoms, 5×5×5 k-mesh, bands at 2 k-points): 38 s on 16 vCPUs (AMD EPYC).", "Our DFT code, r²SCAN single point with band energies (8 atoms, 147 k-points, bands at 4 k-points): 8 s on 4 vCPUs (AMD EPYC).", "Our DFT code, r²SCAN DFPT Γ-point phonons, permittivity and Born charges with their ground state (8 atoms, 147 k-points, further k-points of its own for the field's response): 25 s on 16 vCPUs (AMD EPYC).", "pydefect, finite-size charge corrections, 28 runs: 2 s each on 4 vCPUs (Intel Xeon), summing to 56 s.", "Its runs, timed or not, include those on the perfect crystal, and any on an element, but not those behind its hull of competing phases."]}}